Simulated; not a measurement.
{"formula": "Ni12Al3Ge", "space_group": "P4/mmm", "property": "Bader charges", "method": {"name": "r²SCAN, with Bader's analysis of the density", "program": "our DFT code", "known_error": "In our tests on over 100 crystals, our DFT code's and VASP's mean charges of an element differed by 0.01 e in the median, and by about 0.3 e at most, in perchlorates, where our DFT code's match a calculation with all the electrons."}, "notes": ["Sites are numbered by element in the order of the structure's list, and are given only where an element's atoms differ by 0.05 e or more.", "A Bader charge is not an oxidation state: in a salt it's usually smaller, and in an alloy it also counts how the atoms share the space.", "Our own script averages the atoms' charges, and gives any maximum of the density on a bond between two like atoms of a non-metal or metalloid to those atoms.", "Electrons between the atoms, as in an electride, count as an atom's unless the density has a maximum there."], "caution": "The crystal's structure or ground state is in some doubt; see the notes after the results.", "values": {"mean_charges_e": {"Ni": -0.53, "Al": 2.05, "Ge": 0.22}, "charges_of_unlike_sites_e": {"Ni1": -0.68, "Ni2": -0.1, "Ni3": -0.66, "Ni4": -0.69, "Ni5": -0.38}, "mean_basin_volumes_Å3": {"Ni": 12.4, "Al": 5.0, "Ge": 12.3}}, "structure": {"cell": {"a": 3.527, "c": 14.128}, "sites": [["Ni", "1a", 0, 0, 0], ["Ni", "1b", 0, 0, 0.5], ["Ni", "2g", 0, 0, 0.2506], ["Ni", "4i", 0, 0.5, 0.1249], ["Ni", "4i", 0, 0.5, 0.375], ["Al", "1c", 0.5, 0.5, 0], ["Al", "2h", 0.5, 0.5, 0.2492], ["Ge", "1d", 0.5, 0.5, 0.5]], "relaxed_in": "r²SCAN", "starting_structure": "a calculated one from the Alexandria database"}, "ground_state": {"method": "r²SCAN", "program": "our DFT code", "energy_above_hull_meV_per_atom": 1, "magnetic_order": "ferromagnetic"}, "notes_on_the_results": {"notes": ["The remaining notes are on the crystal's structure and ground state.", "DFT often gives a metal weak moments that the real one lacks, so this one's may not be real."]}, "run_times": {"this_property": ["Our DFT code, r²SCAN single point with Bader charges (16 atoms, 1,176 k-points, spin-polarised): 64 s on 16 vCPUs (AMD EPYC)."]}}